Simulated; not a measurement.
{"formula": "MnCu6Al", "space_group": "P-6m2", "property": "orbital make-up of the electronic states", "method": {"name": "r²SCAN, with Löwdin's projections of the states", "program": "our DFT code", "known_error": "In our tests on 61 crystals, our DFT code and VASP agreed within 0.05 eV on a centre and 1 point on a share nine times in ten, but another choice of orbitals often changes a share by 10 to 60% of itself, and typically moves a centre by 0.1 eV, or by 0.3 for an early metal's d and 0.7 for a metal's p."}, "notes": ["Our DFT code projects the states on free atoms' orbitals, made orthogonal by Löwdin's method, and our own script averages over energy, so counts and shares are approximate.", "A shell's centre is the mean energy of the middle 80% of its filled states, over all its element's atoms, and its marks are the means around their 10% and 90% points. Its count includes its share of the bonds, so a formally empty shell has one too.", "Energies are from the Fermi level, and states are counted down to −12 eV, or −17 for Al 3p. A shell may have gaps between its marks, so its centre is a mean and needn't be a level. Weight in a distant band can pull a mark far out, and the centre too.", "Densities of states are of both spins, and are converged to about 5%, except beside narrow peaks and in dips. Those at the Fermi level are averaged over about 0.1 eV, so beside a steep edge they take in its tail.", "The remaining notes are on the crystal's structure and ground state.", "r²SCAN can give a metal moments that are too large, or that the real one lacks, and can choose the wrong order."], "caution": "Some of these results are doubtful; see the notes after them.", "values": {"filled_shells": {"Mn 3d": {"electrons_per_atom": 5.6, "centre_eV": -3.46, "lower_mark_eV": -5.3, "upper_mark_eV": -1.6}, "Cu 3d": {"electrons_per_atom": 9.8, "centre_eV": -3.43, "lower_mark_eV": -4.8, "upper_mark_eV": -2.3}, "Al 3p": {"electrons_per_atom": 2.9, "centre_eV": -4.04, "lower_mark_eV": -7.2, "upper_mark_eV": -0.7}}, "states_at_the_fermi_level_per_eV_per_atom": 0.3, "mean_states_per_eV_per_atom_in_ranges_from_the_fermi_level": {"−1.5 to 0 eV": 0.33, "−0.3 to 0 eV": 0.29, "0 to 0.3 eV": 0.34, "0 to 1.5 eV": 0.39}, "shares_at_the_fermi_level_percent": {"Cu 3d": 19, "Mn 3d": 15, "Al 3p": 13, "the rest": 53}, "states_at_the_fermi_level_per_eV_per_atom_of_its_element": {"Mn 3d": 0.36, "Cu 3d": 0.075, "Al 3p": 0.31}}, "structure": {"cell": {"a": 5.165, "c": 4.224}, "sites": [["Mn", "1a", 0, 0, 0], ["Cu", "3j", 0.5015, 0.4985, 0], ["Cu", "3k", 0.8308, 0.1692, 0.5], ["Al", "1d", "1/3", "2/3", 0.5]], "relaxed_in": "r²SCAN", "starting_structure": "a calculated one from the Alexandria database"}, "ground_state": {"method": "r²SCAN", "program": "our DFT code", "energy_above_hull_meV_per_atom": 25, "magnetic_order": "antiferromagnetic"}, "notes_on_the_results": {"notes": ["Within 1.5 eV of the Fermi level the density of states, per eV and atom and averaged over about 0.1 eV, is highest (0.53) at +1.45 eV. Within 1.5 eV of the Fermi level it is lowest (0.29) at −0.10 eV.", "The rest of the states lies in shells that aren't named, such as most elements' outer s, or in no orbital, as between the atoms. At the Fermi level it is so large that the named shells are a poor description. Most metals' empty p shells aren't projected on, so their neighbours' counts and shares take in part of that weight.", "The remaining notes are on the crystal's structure and ground state.", "A non-collinear magnetic order, of which none was calculated, is likely to be lower.", "In its magnetic order, a distortion strains the crystal by up to 0.4% and shifts atoms by up to 0.02 Å, which is averaged out in the structure that is given."]}, "run_times": {"this_property": ["Our DFT code, r²SCAN single point with density of states (16 atoms, 8×8×8 k-mesh, 15×15×15 k-mesh for the density of states, spin-polarised): 4.3 min on 16 vCPUs (AMD EPYC)."]}}